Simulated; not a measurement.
{"formula": "MgIr2Ga", "space_group": "Fm-3m", "property": "orbital make-up of the electronic states", "method": {"name": "r²SCAN, with Löwdin's projections of the states", "program": "our DFT code", "known_error": "In our tests on 61 crystals, our DFT code and VASP agreed within 0.05 eV on a centre and 1 point on a share nine times in ten, but another choice of orbitals often changes a share by 10 to 60% of itself, and typically moves a centre by 0.1 eV, or by 0.3 for an early metal's d and 0.7 for a metal's p."}, "notes": ["Our DFT code projects the states on free atoms' orbitals, made orthogonal by Löwdin's method, and our own script averages over energy, so counts and shares are approximate.", "A shell's centre is the mean energy of the middle 80% of its filled states, over all its element's atoms, and its marks are the means around their 10% and 90% points. Its count includes its share of the bonds, so a formally empty shell has one too.", "Energies are from the Fermi level, and states are counted down to −12 eV, or −17 for Ga 4s and Ga 4p. A shell may have gaps between its marks, so its centre is a mean and needn't be a level. Weight in a distant band can pull a mark far out, and the centre too.", "Densities of states are of both spins, and are converged to about 5%, except beside narrow peaks and in dips. Those at the Fermi level are averaged over about 0.1 eV, so beside a steep edge they take in its tail.", "The rest of the states lies in shells that aren't named, such as most elements' outer s, or in no orbital, as between the atoms. Most metals' empty p shells aren't projected on, so their neighbours' counts and shares take in part of that weight.", "These states are calculated without spin–orbit coupling, which would split Ir 5d."], "structure": {"cell": {"a": 6.08}, "sites": [["Mg", "4a", 0, 0, 0], ["Ir", "8c", 0.25, 0.25, 0.25], ["Ga", "4b", 0.5, 0.5, 0.5]], "relaxed_in": "r²SCAN", "starting_structure": "a calculated one from the Open Quantum Materials Database"}, "values": {"filled_shells": {"Ir 5d": {"electrons_per_atom": 8.3, "centre_eV": -2.49, "lower_mark_eV": -4.8, "upper_mark_eV": -0.8}, "Ga 4s": {"electrons_per_atom": 1.2, "centre_eV": -7.6, "lower_mark_eV": -9.4, "upper_mark_eV": -3.2}, "Ga 4p": {"electrons_per_atom": 2.5, "centre_eV": -4.14, "lower_mark_eV": -6.7, "upper_mark_eV": -1.2}}, "states_at_the_fermi_level_per_eV_per_atom": 0.23, "mean_states_per_eV_per_atom_in_ranges_from_the_fermi_level": {"−1.5 to 0 eV": 0.93, "−0.3 to 0 eV": 0.27, "0 to 0.3 eV": 0.21, "0 to 1.5 eV": 0.16}, "shares_at_the_fermi_level_percent": {"Ir 5d": 63, "Ga 4p": 17, "Ga 4s": 3, "the rest": 16}, "states_at_the_fermi_level_per_eV_per_atom_of_its_element": {"Ir 5d": 0.3, "Ga 4s": 0.032, "Ga 4p": 0.16}}, "ground_state": {"method": "r²SCAN", "program": "our DFT code", "energy_above_hull_meV_per_atom": 0, "magnetic_order": "none"}, "notes_on_the_results": {"notes": ["Within 1.5 eV of the Fermi level the density of states, per eV and atom and averaged over about 0.1 eV, is highest (1.55) at −1.30 eV. It stays above half of that from −2.58 to −0.48 eV, which reaches beyond those 1.5 eV. Within 1.5 eV of the Fermi level it is lowest (0.12) at +1.10 eV."]}, "run_times": {"this_property": ["Our DFT code, r²SCAN single point with density of states (4 atoms, 10×10×10 k-mesh, 19×19×19 k-mesh for the density of states): 11 s on 4 vCPUs (AMD EPYC)."]}}